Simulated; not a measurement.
{"material": "amorphous SiO₂/largely crystalline HfO₂ with an oxide layer of Ta", "family": "dipole layers between amorphous silica and largely crystalline hafnia", "design": {"dopant": "Ta", "codopant": null, "share": 50}, "added_cations_1e14_per_cm2": {"Ta": 7.26}, "method": "Learned potentials made this structure. NEP89 quenched the two films, and PET-MAD relaxed them, and then, with every mass set to 25 u, melted the middle of the stack at 5000 K, held it at 3200 K for 4.5 ps, cooled it to 1400 K in 9 ps and then to 100 K, and relaxed it. r²SCAN at 500 eV (PAW, Γ point, dipole correction) then relaxed it for up to 12 steps, towards 0.12 eV/Å. Atoms tagged 0 stayed where the potentials put them, and those tagged 2 moved as one body. The undoped stacks' and crystalline oxides' values were calculated beforehand in the DFT code, with the same PAW files. A threshold shift is the vacuum step of a blank, which is the same stack with a layer of HfO₂, less this stack's.", "check_against_measurements": "This method missed its check: for six elements, differences between mean shifts were 0.32 V off, where 0.25 was allowed and predicting no change gives 0.44. That supports a large change's direction, and not its size. The other quantities are unchecked.", "limits": "There is no silicon channel, gate metal or fixed charge, and the layer was put at the interface by hand. The potentials have no explicit long-range electrostatics. PET-MAD's energies favour large dipoles more than r²SCAN's do, so it probably exaggerates differences between layers. The slab's free faces can set its gap. The melt's height is fixed by an assumed volume for each oxide, which the added thickness mostly repeats.", "note": "This is one small glass. Its step scatters from glass to glass by 0.6 to 1.2 V, depending on the layer, so only the mean of many is a prediction. A state's shares are as the DFT code divides it among the atoms, and another division would give other shares.", "zero_of_the_shifts": "The blank only adds HfO₂ to HfO₂, which should shift nothing, yet its vacuum step lies 0.26 ± 0.05 V from that of the stack with no layer, for an unknown cause. So the zero of these shifts is unsure by about that much, and those from the blank were mostly more negative than the measured ones. This layer's mean shift is negative from the blank and positive from the stack with no layer, so the calculation doesn't show which way it moves a threshold.", "threshold_shift_of_all_cells_V": {"mean": -0.119, "standard_error": 0.067, "cells": 127, "mean_from_the_stack_with_no_layer": 0.142}, "r2SCAN": {"vacuum_step_hafnia_less_silica_eV": -1.577, "slab_gap_eV": 3.922, "highest_filled_state_shares": {"O": 0.95, "Si": 0.0, "Hf": 0.03, "Ta": 0.01}, "lowest_empty_state_shares": {"O": 0.37, "Si": 0.0, "Hf": 0.12, "Ta": 0.51}, "threshold_shift_V": 0.661, "largest_force_left_eV_per_angstrom": 0.094, "dopants": {"Ta": {"effective_coordination_number": 4.92, "oxygen_bond_angstrom": 1.924, "share_of_its_oxygens_on_Si": 0.27, "share_of_its_oxygens_on_Hf": 0.62}}, "Si_O_Si_bridges": 42, "oxygens_on_one_Si": 12, "O_O_bonds": 0}, "structure_from_the_learned_potentials": {"cell_angstrom": [10.5, 10.5, 30.0], "elements": "O O O O O O O O O O Si O O Si O Si O Si Si Si O O Si O Si Si O O O O O O O O O Si Si Si Si O O O O Si Si Si Si O O O O O O Si O Si Si Si O Si Si O O O Si O O O O O O O O O Hf O O Hf O O O O Hf Hf O Hf Hf O O O O O O O Hf Hf Hf O O O Hf O O O O Hf O O O O O Hf Hf O O O O Hf O O O Hf Hf O O Hf Hf O O O Hf O Hf O O Hf Hf O Hf O Hf O O O Ta O O O O O Ta O O O O Ta O O O Ta O Ta O Ta O Ta Ta O O O O O", "tags": "1111110101100110011011001100011111101000000011001010110101000101010000002122121222221111211211111221122111122212122222112121221122222111112122111111111111111111111111111111", "positions_angstrom": [[2.306, 4.608, 10.88], [2.941, 1.163, 14.633], [8.405, 9.551, 10.058], [0.234, 10.5, 10.977], [10.196, 4.185, 10.534], [10.254, 4.57, 16.909], [4.453, 9.65, 6.86], [7.266, 5.986, 15.73], [8.537, 1.467, 6.411], [8.483, 7.327, 13.896], [3.35, 5.565, 11.643], [7.376, 3.233, 5.098], [0.946, 4.693, 7.1], [4.574, 3.59, 13.782], [6.018, 0.085, 10.694], [6.876, 3.673, 9.021], [5.668, 2.308, 6.623], [3.773, 0.784, 13.277], [1.135, 0.821, 12.05], [7.638, 4.477, 6.139], [7.576, 4.613, 10.089], [6.971, 2.118, 9.47], [7.037, 1.801, 5.883], [3.736, 7.984, 8.919], [1.403, 0.942, 15.032], [9.863, 10.092, 9.638], [4.227, 7.091, 6.512], [0.634, 2.072, 6.691], [2.06, 8.692, 6.993], [7.697, 9.343, 12.466], [4.059, 4.805, 12.876], [4.483, 6.091, 10.653], [2.601, 6.895, 12.181], [1.176, 2.363, 11.592], [0.201, 6.096, 13.099], [10.15, 5.696, 7.124], [9.103, 6.068, 13.04], [1.544, 3.213, 7.429], [5.978, 0.838, 9.27], [6.539, 0.26, 5.506], [0.088, 8.867, 8.825], [5.784, 6.479, 8.488], [7.687, 3.846, 7.637], [4.573, 2.698, 7.749], [4.273, 9.029, 14.815], [5.024, 7.243, 9.685], [0.469, 8.68, 7.243], [9.09, 5.178, 5.998], [6.137, 8.095, 10.51], [5.279, 3.87, 8.664], [7.536, 6.905, 18.108], [10.352, 9.984, 6.468], [2.689, 0.315, 12.147], [7.073, 9.354, 10.984], [9.738, 0.863, 8.598], [1.169, 3.535, 10.492], [5.798, 6.813, 6.881], [9.066, 5.264, 10.13], [4.536, 1.378, 8.705], [9.944, 0.983, 6.998], [3.575, 8.362, 7.33], [8.58, 4.725, 13.829], [6.461, 5.6, 6.052], [0.572, 0.797, 13.623], [6.073, 9.755, 6.723], [4.423, 2.219, 12.924], [9.519, 5.755, 8.617], [6.605, 8.215, 6.571], [3.15, 3.108, 7.088], [6.627, 10.364, 8.138], [1.504, 2.949, 9.017], [10.481, 7.232, 6.726], [4.6, 1.379, 23.085], [0.937, 5.846, 19.202], [1.097, 8.1, 24.474], [1.095, 9.354, 22.891], [9.91, 8.646, 19.455], [6.346, 5.515, 23.374], [7.731, 10.174, 18.982], [1.1, 6.628, 23.086], [6.346, 4.14, 24.844], [8.093, 9.356, 22.891], [9.847, 5.517, 23.374], [4.599, 2.848, 24.476], [10.035, 7.25, 17.377], [1.122, 1.134, 20.509], [0.288, 9.183, 17.615], [9.521, 9.284, 15.909], [8.097, 6.631, 23.084], [9.79, 5.416, 21.212], [2.794, 0.228, 21.293], [1.1, 4.102, 22.894], [2.0, 7.885, 17.76], [6.382, 4.844, 21.212], [9.368, 6.675, 19.239], [6.323, 6.175, 19.552], [3.141, 6.743, 19.235], [2.849, 1.701, 24.902], [2.846, 4.142, 24.852], [4.972, 7.388, 20.344], [8.369, 9.375, 20.69], [9.842, 1.702, 24.901], [2.849, 6.952, 24.902], [9.694, 0.834, 17.545], [1.556, 0.087, 18.839], [7.944, 0.34, 16.597], [4.733, 4.69, 19.121], [6.346, 9.392, 24.85], [8.097, 1.384, 23.076], [4.597, 6.63, 23.083], [2.646, 8.243, 20.316], [9.844, 0.266, 23.375], [1.012, 4.333, 20.602], [6.346, 6.949, 24.901], [9.847, 6.952, 24.9], [4.603, 9.355, 22.889], [4.594, 4.103, 22.893], [2.846, 0.266, 23.374], [0.652, 2.851, 18.874], [5.028, 2.072, 20.248], [1.096, 1.378, 23.091], [4.297, 3.735, 20.852], [4.598, 8.1, 24.474], [4.21, 9.737, 16.268], [2.847, 9.393, 24.843], [8.097, 2.85, 24.47], [3.226, 0.223, 17.606], [6.354, 10.255, 21.132], [8.097, 4.108, 22.888], [6.352, 1.699, 24.899], [8.096, 8.1, 24.475], [9.845, 4.143, 24.846], [6.349, 0.263, 23.374], [2.845, 5.37, 21.038], [8.215, 4.819, 19.322], [1.096, 6.076, 16.961], [4.224, 9.278, 20.82], [8.832, 6.244, 11.418], [1.097, 2.852, 24.478], [4.961, 6.932, 17.87], [2.848, 5.514, 23.379], [9.842, 9.393, 24.846], [9.916, 0.181, 21.223], [2.411, 2.817, 20.771], [10.257, 2.71, 17.202], [1.497, 10.354, 16.252], [6.163, 3.64, 14.12], [2.858, 5.17, 17.502], [3.855, 3.734, 15.25], [7.853, 7.415, 20.509], [8.333, 3.766, 20.882], [8.45, 2.764, 16.245], [4.607, 10.223, 19.044], [2.788, 8.701, 14.266], [3.59, 2.18, 17.605], [1.486, 7.457, 13.582], [10.025, 2.884, 21.052], [8.017, 0.315, 14.626], [6.391, 1.32, 17.545], [8.888, 9.186, 14.026], [0.911, 2.303, 15.793], [6.3, 7.388, 16.601], [5.177, 7.7, 15.018], [6.292, 0.944, 19.367], [4.819, 10.121, 13.696], [4.212, 3.872, 17.123], [7.475, 4.182, 15.323], [1.66, 6.486, 15.15], [6.934, 9.097, 16.576], [0.126, 8.808, 13.333], [6.026, 4.036, 16.775], [7.568, 2.25, 20.144]]}, "structure_after_r2SCAN": {"cell_angstrom": [10.5, 10.5, 30.0], "elements": "O O O O O O O O O O Si O O Si O Si O Si Si Si O O Si O Si Si O O O O O O O O O Si Si Si Si O O O O Si Si Si Si O O O O O O Si O Si Si Si O Si Si O O O Si O O O O O O O O O Hf O O Hf O O O O Hf Hf O Hf Hf O O O O O O O Hf Hf Hf O O O Hf O O O O Hf O O O O O Hf Hf O O O O Hf O O O Hf Hf O O Hf Hf O O O Hf O Hf O O Hf Hf O Hf O Hf O O O Ta O O O O O Ta O O O O Ta O O O Ta O Ta O Ta O Ta Ta O O O O O", "tags": "1111110101100110011011001100011111101000000011001010110101000101010000002122121222221111211211111221122111122212122222112121221122222111112122111111111111111111111111111111", "positions_angstrom": [[2.256, 4.563, 10.855], [2.818, 1.105, 14.493], [8.336, 9.504, 9.983], [0.094, 10.468, 10.951], [10.143, 4.162, 10.512], [9.969, 4.487, 16.575], [4.453, 9.65, 6.86], [6.997, 5.887, 15.465], [8.537, 1.467, 6.411], [8.399, 7.248, 13.854], [3.298, 5.541, 11.566], [7.376, 3.233, 5.098], [0.946, 4.693, 7.1], [4.463, 3.526, 13.635], [5.984, 0.068, 10.678], [6.876, 3.673, 9.021], [5.668, 2.308, 6.623], [3.641, 0.745, 13.119], [1.012, 0.791, 11.972], [7.638, 4.477, 6.139], [7.555, 4.623, 10.087], [6.972, 2.116, 9.474], [7.037, 1.801, 5.883], [3.736, 7.984, 8.919], [1.282, 0.875, 14.9], [9.792, 10.065, 9.597], [4.227, 7.091, 6.512], [0.634, 2.072, 6.691], [2.06, 8.692, 6.993], [7.625, 9.276, 12.4], [4.03, 4.813, 12.799], [4.442, 6.04, 10.588], [2.501, 6.864, 12.042], [1.068, 2.342, 11.574], [0.113, 5.976, 13.095], [10.15, 5.696, 7.124], [9.015, 6.004, 12.984], [1.544, 3.213, 7.429], [5.978, 0.838, 9.27], [6.539, 0.26, 5.506], [0.088, 8.867, 8.825], [5.784, 6.479, 8.488], [7.687, 3.846, 7.637], [4.573, 2.698, 7.749], [4.128, 8.984, 14.604], [4.993, 7.218, 9.67], [0.469, 8.68, 7.243], [9.09, 5.178, 5.998], [6.079, 8.063, 10.513], [5.279, 3.87, 8.664], [7.318, 6.82, 17.844], [10.352, 9.984, 6.468], [2.555, 0.267, 12.006], [7.018, 9.318, 10.928], [9.738, 0.863, 8.598], [1.11, 3.511, 10.476], [5.798, 6.813, 6.881], [9.044, 5.266, 10.108], [4.536, 1.378, 8.705], [9.944, 0.983, 6.998], [3.575, 8.362, 7.33], [8.439, 4.636, 13.683], [6.461, 5.6, 6.052], [0.428, 0.714, 13.524], [6.073, 9.755, 6.723], [4.247, 2.192, 12.74], [9.519, 5.755, 8.617], [6.605, 8.215, 6.571], [3.15, 3.108, 7.088], [6.627, 10.364, 8.138], [1.504, 2.949, 9.017], [10.481, 7.232, 6.726], [4.338, 1.27, 22.835], [0.674, 5.725, 18.95], [0.836, 7.991, 24.225], [0.833, 9.245, 22.642], [9.689, 8.534, 19.245], [6.085, 5.407, 23.124], [7.506, 10.077, 18.735], [0.838, 6.52, 22.837], [6.084, 4.032, 24.595], [7.832, 9.247, 22.642], [9.586, 5.408, 23.124], [4.338, 2.74, 24.226], [9.848, 7.149, 17.148], [0.895, 1.021, 20.293], [0.149, 9.068, 17.459], [9.42, 9.232, 15.8], [7.835, 6.522, 22.834], [9.532, 5.322, 20.965], [2.548, 0.113, 21.057], [0.839, 3.994, 22.645], [1.804, 7.76, 17.568], [6.144, 4.754, 20.957], [9.131, 6.579, 18.982], [6.091, 6.079, 19.268], [2.906, 6.611, 19.009], [2.588, 1.592, 24.652], [2.585, 4.033, 24.603], [4.73, 7.288, 20.065], [8.13, 9.266, 20.443], [9.581, 1.593, 24.652], [2.588, 6.843, 24.652], [9.523, 0.782, 17.394], [1.385, -0.001, 18.635], [7.768, 0.282, 16.448], [4.484, 4.61, 18.907], [6.085, 9.283, 24.6], [7.836, 1.275, 22.826], [4.336, 6.522, 22.833], [2.386, 8.095, 20.127], [9.583, 0.157, 23.125], [0.745, 4.224, 20.36], [6.084, 6.841, 24.651], [9.586, 6.843, 24.65], [4.342, 9.246, 22.64], [4.333, 3.995, 22.644], [2.585, 0.157, 23.124], [0.438, 2.842, 18.656], [4.772, 1.977, 20.008], [0.835, 1.27, 22.842], [4.031, 3.626, 20.619], [4.337, 7.991, 24.224], [4.092, 9.636, 16.084], [2.586, 9.284, 24.593], [7.836, 2.741, 24.221], [3.065, 0.148, 17.382], [6.121, 10.156, 20.895], [7.836, 3.999, 22.639], [6.09, 1.59, 24.649], [7.835, 7.992, 24.226], [9.584, 4.035, 24.596], [6.088, 0.155, 23.124], [2.584, 5.256, 20.8], [7.979, 4.727, 19.06], [0.872, 5.941, 16.726], [3.958, 9.137, 20.584], [8.817, 6.273, 11.367], [0.836, 2.743, 24.229], [4.752, 6.798, 17.588], [2.587, 5.405, 23.129], [9.581, 9.284, 24.597], [9.672, 0.077, 20.978], [2.16, 2.711, 20.563], [10.05, 2.628, 16.999], [1.365, 10.262, 16.085], [6.052, 3.473, 13.982], [2.607, 5.033, 17.313], [3.702, 3.654, 15.073], [7.599, 7.32, 20.25], [8.066, 3.68, 20.629], [8.227, 2.608, 16.114], [4.378, 10.1, 18.838], [2.628, 8.731, 14.07], [3.415, 2.1, 17.393], [1.39, 7.39, 13.455], [9.754, 2.792, 20.82], [7.954, 0.286, 14.498], [6.123, 1.18, 17.324], [8.789, 9.115, 13.944], [0.779, 2.229, 15.655], [6.088, 7.311, 16.322], [4.988, 7.622, 14.731], [6.037, 0.83, 19.152], [4.704, 10.094, 13.521], [4.036, 3.801, 16.942], [7.332, 4.082, 15.172], [1.67, 6.461, 15.028], [6.829, 8.984, 16.235], [0.01, 8.711, 13.221], [5.864, 3.951, 16.629], [7.307, 2.165, 19.886]]}, "run_times": ["melt and quench of 2 cells with the learned potential PET-MAD, 64 runs (172 atoms): 2,169 to 5,211 s each on 4 vCPUs (AMD EPYC, Intel Xeon).", "r²SCAN relaxation, 128 runs (172 atoms): 123 to 933 s each on 16 vCPUs (AMD EPYC, Intel Xeon).", "HSE06 single point, 4 runs (172 atoms): 501 to 856 s each on 16 vCPUs (AMD EPYC, Intel Xeon)."]}